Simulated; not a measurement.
{"formula": "Ni4GeSi3", "space_group": "P2_1/m", "property": "dilute substitutional solute", "of": {"solute": "S"}, "method": {"name": "r²SCAN supercell, relaxed in a fixed cell and corrected for its strain", "program": "dft", "known_error": "In pure non-magnetic metals, plain r²SCAN missed 22 measured heats of solution by 0.13 eV on average and up to 0.5, 32 changes of volume by 0.6 Å³ and up to 3.8, with transition metals' the worst, and 18 bindings with a vacancy by 0.07 eV and up to 0.2, and all three heats at saturation were 0.3 to 0.7 eV too high; no compound was checked."}, "notes": ["One atom of S took the place of one of Ge or Si or Ni in a supercell of 96 atoms that repeats every 10.4 Å, and the atoms were relaxed in the fixed cell. Each of eight unlike sites was calculated.", "No site between the atoms was calculated. Each relaxation kept its starting symmetry, so a lower form with less would have been missed. Zero-point motion and the entropy of vibrations are left out.", "An element's sites are numbered in the order in which the structure lists them."], "structure": {"cell": {"a": 5.175, "b": 3.358, "c": 11.275, "beta": 90.07}, "sites": [["Ni", "2e", 0.0057, 0.25, 0.0925], ["Ni", "2e", 0.0125, 0.25, 0.592], ["Ni", "2e", 0.4964, 0.25, 0.6533], ["Ni", "2e", 0.5126, 0.25, 0.1521], ["Ge", "2e", 0.1838, 0.25, 0.2921], ["Si", "2e", 0.183, 0.25, 0.7939], ["Si", "2e", 0.6801, 0.25, 0.9586], ["Si", "2e", 0.6818, 0.25, 0.4604]], "relaxed_in": "r²SCAN", "starting_structure": "an ordered model of a disordered alloy, made by putting other elements into a structure from the Materials Project or the Crystallography Open Database and relaxing it with the learned potential PET-OMat"}, "values": {"replaces": "Ge", "heat_of_solution_from_its_element_eV": 0.5, "chemical_potential_of_the_replaced_atom_for_that_heat_from_its_element_eV": 0.0, "heat_of_solution_at_saturation_eV": 1.48, "change_of_volume_Å3_per_solute_atom": -0.7}, "ground_state": {"method": "r²SCAN", "program": "dft", "energy_above_hull_meV_per_atom": 23, "magnetic_order": "none"}, "notes_on_the_results": {"notes": ["Its heat of solution on Ge is 0.50 eV, counted from orthorhombic S₈ (space group Fddd). That is for the growth of the host that favours the solute most, with a chemical potential, counted from the element at 0 K, of 0.00 eV for Ge, in equilibrium with solid Ni₂Si from the Materials Project and solid NiSi from the Materials Project. It would be 0.55 eV on Si1, 0.65 eV on Si3, 0.65 eV on Si2, 2.18 eV on Ni3, 2.54 eV on Ni4, 2.61 eV on Ni1 and 2.79 eV on Ni2, in the growth that favours each. At saturation the heat on Ge is 1.48 eV, with chemical potentials, counted from the elements at 0 K, of −0.98 eV for S and 0.00 eV for Ge, in equilibrium with solid Ni₂Si from the Materials Project, solid NiSi from the Materials Project and solid SiS₂ from the Materials Project. The higher that is, the less dissolves. The host lies 23 meV per atom above its competing phases, which set the chemical potentials. Its own atoms' are on average that much higher, and one element's may be several times that, which would shift the heats.", "Relaxing moves the nearest atoms: 6 Ni by 0.06 Å inwards on average; 2 Si by 0.06 Å outwards on average. By the cell's stress and the host's bulk modulus, each atom of S would shrink the crystal by 0.7 Å³, or 6% of a mean atom's volume. No moment was put on the solute."]}, "run_times": {"this_property": ["Choice of a supercell: 2 s on 16 vCPUs (Intel Xeon).", "r²SCAN single point, 19 runs: from 26 s (16 atoms, 864 k-points) to 13 min (96 atoms, 144 k-points) on 16 vCPUs (AMD EPYC), summing to 1.7 h.", "r²SCAN relaxation in a fixed cell, 16 runs (96 atoms, 3×3×3 k-mesh): from 2.3 min (4 steps) to 6.1 min (10 steps) on 16 vCPUs (AMD EPYC), summing to 57 min.", "Together these used 43 vCPU-hours.", "Its runs, timed or not, include those on the perfect crystal, but not any shared ones behind its elements' energies and its competing phases."]}}